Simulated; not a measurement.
{"formula": "SrMg2PtSn", "space_group": "I4mm", "property": "Mössbauer parameters", "of": {"nucleus": "119Sn"}, "method": {"name": "r²SCAN", "program": "dft", "known_error": "In our tests its isomer shifts missed 27 measured ones by 0.12 mm/s on average, and its splittings were typically a quarter off, and too large for tin(II)."}, "notes": ["The parameters are for atoms at rest. Velocities are for the γ ray of 23.87 keV. The splitting has the sign of eQVzz, for the excited level's tabulated quadrupole moment Q of −132 mb (Stone, IAEA, INDC(NDS)-0833, 2021).", "The isomer shift is against CaSnO₃ or SnO₂, from the density at the nucleus by a straight line that is fitted to the measured shifts of 27 sites. How well it ranks similar crystals hasn't been tested.", "Spin–orbit coupling is left out, which can move the gradients at and beside Pt and Sn. In our tests it moved some heavy elements' by next to nothing, and Bi's in Bi₂Se₃ by over half."], "structure": {"cell": {"a": 4.582, "c": 11.786}, "sites": [["Sr", "2a", 0, 0, 0], ["Mg", "4b", 0, 0.5, 0.2417], ["Pt", "2a", 0, 0, 0.6219], ["Sn", "2a", 0, 0, 0.3977]], "relaxed_in": "r²SCAN", "starting_structure": "a calculated one from the Open Quantum Materials Database"}, "values": {"sites": {"Sn": {"isomer_shift_mm_per_s": 1.95, "quadrupole_splitting_mm_per_s": -0.49, "Vzz_1e21_V_per_m2": 5.89, "asymmetry": 0, "Vzz_axis": "along c (towards a neighbouring Pt)"}}}, "ground_state": {"method": "r²SCAN", "program": "dft", "energy_above_hull_meV_per_atom": 106, "magnetic_order": "none"}, "notes_on_the_results": {"notes": ["By Löwdin's projections, Sn's valence shell holds 1.53 s and 3.67 p electrons, of which the p orbital along the axis of Vzz holds 1.14 electrons, and the two across it 1.26 each on average. These counts move charge from anions to cations, so they compare only between sites with like neighbours, and to about 0.03 electron. In our tests an imbalance of under 0.2 electron followed the gradient poorly. In a few test crystals an s electron was worth about +3.6 mm/s of shift, and a p electron −0.4."]}, "run_times": {"this_property": ["r²SCAN single point with electric field gradients, 2 runs (5 atoms): 30 s (3,200 k-points) and 30 s (1,600 k-points) on 4 vCPUs (AMD EPYC).", "r²SCAN single point (5 atoms, 864 k-points): 17 s on 4 vCPUs (AMD EPYC).", "Together these used 5.1 vCPU-minutes."]}}